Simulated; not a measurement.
{"formula": "MgAu4Zn5", "space_group": "C2/m", "property": "orbital make-up of the electronic states", "method": {"name": "r²SCAN, with Löwdin's projections of the states", "program": "our DFT code", "known_error": "In our tests on 61 crystals, our DFT code and VASP agreed within 0.05 eV on a centre and 1 point on a share nine times in ten, but another choice of orbitals often changes a share by 10 to 60% of itself, and typically moves a centre by 0.1 eV, or by 0.3 for an early metal's d and 0.7 for a metal's p."}, "notes": ["Our DFT code projects the states on free atoms' orbitals, made orthogonal by Löwdin's method, and our own script averages over energy, so counts and shares are approximate.", "A shell's centre is the mean energy of the middle 80% of its filled states, over all its element's atoms, and its marks are the means around their 10% and 90% points. Its count includes its share of the bonds, so a formally empty shell has one too.", "In our tests against measurement (in arXiv:1505.05245 and arXiv:2007.11150), r²SCAN put the d states of Zn and Cd 1.6 to 3.2 eV too high.", "Energies are from the Fermi level, and states are counted down to −12 eV, or −17 for Zn 3d. A shell may have gaps between its marks, so its centre is a mean and needn't be a level. Weight in a distant band can pull a mark far out, and the centre too.", "Densities of states are of both spins, and are converged to about 5%, except beside narrow peaks and in dips. Those at the Fermi level are averaged over about 0.1 eV, so beside a steep edge they take in its tail.", "These states are calculated without spin–orbit coupling, which would split Au 5d."], "caution": "Some of these results are doubtful; see the notes after them.", "structure": {"cell": {"a": 13.349, "b": 4.42, "c": 5.583, "beta": 104.25}, "sites": [["Mg", "2a", 0, 0, 0], ["Au", "4i", 0.2035, 0, 0.3304], ["Au", "4i", 0.4043, 0, 0.1926], ["Zn", "2c", 0, 0, 0.5], ["Zn", "4i", 0.2124, 0, 0.8413], ["Zn", "4i", 0.3983, 0, 0.6747]], "relaxed_in": "r²SCAN", "starting_structure": "a calculated one from the Alexandria database"}, "values": {"filled_shells": {"Au 5d": {"electrons_per_atom": 9.8, "centre_eV": -5.17, "lower_mark_eV": -7.1, "upper_mark_eV": -3.9}, "Zn 3d": {"electrons_per_atom": 10.0, "centre_eV": -7.84, "lower_mark_eV": -8.3, "upper_mark_eV": -6.9}}, "states_at_the_fermi_level_per_eV_per_atom": 0.23, "mean_states_per_eV_per_atom_in_ranges_from_the_fermi_level": {"−1.5 to 0 eV": 0.26, "−0.3 to 0 eV": 0.25, "0 to 0.3 eV": 0.22, "0 to 1.5 eV": 0.23}, "shares_at_the_fermi_level_percent": {"Au 5d": 8, "Zn 3d": 1, "the rest": 91}, "states_at_the_fermi_level_per_eV_per_atom_of_its_element": {"Au 5d": 0.048, "Zn 3d": 0.005}}, "ground_state": {"method": "r²SCAN", "program": "our DFT code", "energy_above_hull_meV_per_atom": 29, "magnetic_order": "none"}, "notes_on_the_results": {"notes": ["Within 1.5 eV of the Fermi level the density of states, per eV and atom and averaged over about 0.1 eV, is highest (0.28) at −1.10 eV. Within 1.5 eV of the Fermi level it is lowest (0.21) at +0.45 eV.", "The rest of the states lies in shells that aren't named, such as most elements' outer s, or in no orbital, as between the atoms. At the Fermi level it is so large that the named shells are a poor description. Most metals' empty p shells aren't projected on, so their neighbours' counts and shares take in part of that weight."]}, "run_times": {"this_property": ["Our DFT code, r²SCAN single point with density of states (10 atoms, 567 k-points, 3,072-point k-mesh for the density of states): 79 s on 16 vCPUs (AMD EPYC)."]}}